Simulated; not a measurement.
{"formula": "Li4BaAs2", "space_group": "R-3m", "property": "effective masses", "method": {"name": "r²SCAN without spin–orbit coupling or phonons, as the bare bands' conductivity masses, averaged over each edge's carriers at 300 K", "program": "The DFT code and BoltzTraP2 26.3.1", "known_error": "In our tests against HSE06 with spin–orbit coupling, r²SCAN's mean masses were 8% off for the electrons of 12 semiconductors and 13% off for the holes of nine, which were mostly too light."}, "notes": ["A carrier's mass is the harmonic mean over directions.", "The distance to the next band is the least at one k-point, among the states within 0.1 eV of the edge.", "Spin–orbit coupling splits a degenerate valence top, and can make the holes' density-of-states mass lighter.", "Coordinates of k are in the reciprocal axes of the conventional cell."], "structure": {"cell": {"a": 4.472, "c": 25.068}, "sites": [["Li", "6c", 0, 0, 0.1384], ["Li", "6c", 0, 0, 0.4344], ["Ba", "3a", 0, 0, 0], ["As", "6c", 0, 0, 0.2428]], "relaxed_in": "r²SCAN", "starting_structure": "a calculated one, made by putting other elements into a structure from the Materials Project or the Crystallography Open Database and relaxing it with the learned potential PET-OMat"}, "values": {"electron_mass_mₑ": 0.46, "electron_masses_by_direction_mₑ": {"in the ab plane": 0.51, "along c": 0.4}, "electron_density_of_states_mass_mₑ": 1.1, "effective_density_of_conduction_states_at_300_K_per_cm3": 3e+19, "conduction_bottom_at": "zone-boundary point k = (0, 0.5, 1)", "distance_to_the_next_conduction_band_eV": 1.29, "hole_mass_mₑ": 0.64, "hole_masses_by_direction_mₑ": {"in the ab plane": 0.49, "along c": 1.5}, "hole_density_of_states_mass_mₑ": 1.3, "effective_density_of_valence_states_at_300_K_per_cm3": 3.7e+19, "valence_top_at": "Γ", "distance_to_the_next_valence_band_eV": 0.0}, "ground_state": {"method": "r²SCAN", "program": "dft", "energy_above_hull_meV_per_atom": 0, "magnetic_order": "none"}, "notes_on_the_results": {"notes": ["Two bands meet at the valence top, to within 5 meV.", "The remaining notes are on the crystal's structure and ground state.", "At its size, the gap in r²SCAN is typically 20 to 40% too narrow, by our tests, and can be under half the real one."]}, "run_times": {"this_property": ["r²SCAN single point with band energies, 2 runs (7 atoms, 64 k-points): 8 s (bands at 50 k-points) and 19 s (bands at 197 k-points) on 4 vCPUs (Intel Xeon).", "r²SCAN single point with band energies, 4 runs (7 atoms, 64 k-points): from 5 s (bands at 252 k-points) to 16 s (bands at 320 k-points) on 16 vCPUs, summing to 34 s.", "BoltzTraP2, band interpolation and Boltzmann transport (7 atoms, 5 bands, 710 irreducible k-points): 30 s on 4 vCPUs (AMD EPYC).", "Together these used 13 vCPU-minutes."]}}